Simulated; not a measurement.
{"material": "amorphous Ge₃₉Sb₂₂Te₃₉", "family": "selector and phase-change alloys", "design": {"base": "Ge", "second": "Te", "second_percent": 39, "third": "Sb", "third_percent": 22, "fourth": null, "fourth_percent": 0}, "nominal_atomic_percent": {"Ge": 39.0, "Sb": 22.0, "Te": 39.0}, "method": "One cell of this glass, which learned potentials quenched from the melt and DFT then relaxed. One cell's values scatter about the glass's. The melts were cooled under a load, which was chosen to bring six trial glasses near their measured densities. So fast a quench leaves more disorder than a real glass has, and the composition may really crystallise or unmix. VASP then calculated the cells in r²SCAN+rVV10 at one k-point, without spin. A cell counts as relaxed if no force is over 0.15 eV/Å. A learned potential proposes how the ions follow a strain or a field, and directions in which it slides are pinned. That can leave one cell's modulus a fifth too high. The moduli are Voigt's averages, an upper bound. Neighbours are counted within 0.4 Å of the sum of their covalent radii but not across four-membered rings, and their means are over the atoms. The mean bond length averages each kind of bond's median. The formation energy is from the elements' crystals and molecules, whose runs had their own cutoff and k-meshes, with no correction. The electrons' responses are plain r²SCAN's. The spectrum is of independent electrons on a finer mesh, with the empty bands raised by HSE06's shift. Tauc's line is fitted where α is 100,000 to 400,000 per cm. The index is at 1550 nm, from that spectrum alone. The index leaves out the defects' absorption, below the Tauc gap or under 0.25 eV in r²SCAN. A nearly gapless cell's index can be a fifth from the others'.", "check_against_measurements": {"summary": "Against measurements on chalcogenide films and glasses, this method's mean error, and its root-mean-square error in a change, were: density 3% low and 4% (32 cases, and 1 with no value); Young's modulus 14% low and 20% (32 cases); index 7% high and 11% (18 cases); dielectric constant κ 4% high and 24% (8 cases, and 2 with no value); Tauc gap 22% low and 29% (27 cases). Over amorphous materials of all sorts, they were 1% high and 2% for 50 bond lengths, and 1% high and 13% for 53 coordination numbers. Between like materials the Tauc gap did no better than predicting no change. There were too few cases to judge dielectric constant κ. No formation energy or thermal conductivity was compared.", "properties": {"density": {"bar": "met", "least_change_taken_as_resolved": "10%"}, "Young's modulus": {"bar": "missed, with an error in a change of 20%, against a bar of 13% and 44% for predicting no change", "least_change_taken_as_resolved": "22%"}, "refractive index": {"bar": "missed, with an error in a change of 11%, against a bar of 3.5% and 22% for predicting no change", "least_change_taken_as_resolved": "13%"}, "mean bond length": {"bar": "missed, with an error in a change of 2.7% among films, against a bar of 2% and 22% for predicting no change", "least_change_taken_as_resolved": "4%"}, "mean coordination number": {"bar": "missed, with an error in a change of 13% (15% among films), against a bar of 10% and 69% for predicting no change", "least_change_taken_as_resolved": "17%"}}, "failed": {"Tauc gap, between like materials": "an error in a change of 29%, against a bar of 9% and 24% for predicting no change"}}, "doubts": ["Its gap in r²SCAN is under 0.25 eV on the spectrum's finer mesh, and defect levels often inflate such a cell's ε∞, which here is 22.6."], "atoms_in_the_cell": {"Ge": 39, "Sb": 22, "Te": 39}, "density_g_per_cm3": 5.582, "youngs_modulus_gpa": 28.556, "mean_coordination": 3.12, "mean_bond_length_angstrom": 2.71, "formation_energy_ev_per_atom": 0.086, "refractive_index": 4.935, "tauc_gap_ev": 0.32, "bulk_modulus_gpa": 22.238, "shear_modulus_gpa": 11.103, "electronic_dielectric_constant": 22.633, "hse06_gap_between_levels_at_gamma_ev": 0.612, "failures": [], "structure_from_the_learned_potential": {"cubic_cell_side_angstrom": 14.519, "positions_angstrom": {"Ge": [[8.97, 4.423, 5.012], [3.473, 12.085, 2.173], [14.478, 7.202, 10.367], [9.387, 1.243, 14.12], [7.232, 12.835, 1.222], [13.236, 14.311, 8.532], [4.055, 0.721, 7.256], [11.48, 5.854, 2.598], [5.372, 11.312, 0.751], [9.141, 11.496, 1.935], [7.456, 9.78, 5.578], [10.41, 4.612, 0.629], [13.485, 13.264, 3.622], [6.08, 7.722, 10.812], [0.435, 4.165, 0.676], [7.48, 5.778, 3.516], [10.829, 1.141, 6.101], [7.334, 13.064, 7.719], [1.862, 9.795, 8.365], [13.735, 7.643, 13.911], [7.71, 3.399, 6.955], [1.529, 8.125, 6.539], [1.801, 8.829, 10.721], [3.878, 7.056, 14.081], [6.017, 4.575, 8.398], [5.154, 1.055, 0.219], [10.651, 8.129, 3.136], [7.501, 14.141, 10.026], [4.149, 10.615, 7.95], [8.534, 7.844, 4.435], [7.355, 12.912, 12.171], [5.776, 8.87, 8.668], [7.269, 0.011, 14.009], [1.054, 10.225, 12.775], [9.854, 0.509, 9.647], [4.442, 2.572, 9.013], [6.239, 7.584, 0.152], [1.664, 10.577, 3.141], [13.716, 10.976, 2.595]], "Sb": [[1.91, 2.945, 10.1], [0.431, 13.909, 11.9], [1.207, 5.344, 4.492], [13.998, 5.263, 8.536], [2.699, 14.442, 1.176], [4.493, 13.113, 4.429], [2.853, 6.291, 7.944], [11.67, 4.314, 4.773], [10.07, 9.27, 0.813], [14.261, 11.485, 8.056], [11.863, 1.967, 3.118], [4.595, 3.276, 13.337], [7.132, 14.002, 3.575], [12.0, 4.223, 12.05], [5.389, 10.968, 12.538], [5.502, 6.757, 6.876], [4.802, 10.369, 5.373], [12.092, 8.402, 10.657], [2.898, 8.395, 4.232], [13.696, 6.856, 6.138], [11.331, 13.939, 13.699], [3.083, 1.274, 3.719]], "Te": [[13.956, 6.51, 1.897], [13.431, 1.529, 6.575], [10.941, 13.356, 1.995], [2.27, 8.857, 0.386], [11.141, 6.652, 13.359], [1.241, 12.302, 5.13], [4.693, 12.991, 8.923], [12.552, 2.83, 0.217], [9.953, 2.811, 8.228], [9.206, 3.177, 12.415], [0.387, 5.481, 12.29], [5.223, 5.018, 4.457], [9.186, 2.31, 2.048], [5.658, 1.993, 2.642], [7.587, 8.802, 12.74], [6.661, 1.036, 6.477], [8.933, 11.727, 4.613], [12.304, 9.407, 7.961], [9.174, 6.561, 6.606], [11.336, 5.86, 9.493], [1.397, 0.188, 9.314], [12.43, 9.555, 4.407], [8.104, 9.932, 8.168], [6.115, 1.711, 10.85], [14.405, 14.093, 1.193], [13.591, 11.555, 10.882], [3.629, 6.8, 11.421], [12.67, 10.299, 0.227], [6.285, 9.246, 2.14], [0.456, 2.913, 3.184], [2.081, 2.074, 12.815], [10.445, 13.377, 7.651], [3.557, 4.907, 0.97], [2.697, 12.408, 12.794], [9.762, 11.903, 12.454], [2.439, 3.837, 6.594], [7.572, 5.441, 0.884], [12.189, 1.069, 10.804], [7.383, 5.506, 10.427]]}}, "structure_relaxed_by_dft": {"cubic_cell_side_angstrom": 14.612, "positions_angstrom": {"Ge": [[9.017, 4.566, 5.178], [3.38, 12.188, 2.103], [14.582, 7.273, 10.485], [9.513, 1.17, 14.276], [7.221, 12.925, 1.166], [13.365, 14.43, 8.588], [4.216, 0.771, 7.16], [11.502, 5.794, 2.677], [5.34, 11.442, 0.683], [9.116, 11.546, 1.93], [7.428, 9.938, 5.523], [10.504, 4.544, 0.715], [13.535, 13.1, 3.951], [6.085, 7.858, 10.819], [0.379, 4.173, 0.859], [7.415, 5.764, 3.62], [10.863, 1.187, 6.412], [7.295, 13.193, 7.698], [1.887, 9.846, 8.402], [13.767, 7.613, 14.052], [7.812, 3.422, 7.103], [1.61, 8.131, 6.604], [1.826, 8.895, 10.755], [3.907, 7.122, 14.139], [6.115, 4.644, 8.461], [5.122, 0.943, 14.576], [10.581, 8.088, 3.129], [7.563, 14.212, 10.04], [4.176, 10.662, 7.94], [8.455, 7.896, 4.463], [7.51, 13.032, 12.225], [5.775, 8.872, 8.583], [7.353, 0.027, 14.052], [1.036, 10.329, 12.751], [9.972, 0.447, 9.805], [4.608, 2.608, 8.969], [6.299, 7.628, 0.18], [1.72, 10.499, 3.138], [13.796, 10.874, 2.692]], "Sb": [[2.106, 3.111, 10.014], [0.614, 14.107, 11.93], [1.184, 5.307, 4.51], [14.016, 5.354, 8.653], [2.516, 14.513, 0.971], [4.414, 13.4, 4.321], [2.922, 6.223, 7.956], [11.699, 4.43, 5.004], [10.077, 9.301, 0.804], [14.344, 11.518, 8.169], [11.87, 1.827, 3.756], [4.685, 3.295, 13.286], [7.093, 14.227, 3.449], [12.189, 4.222, 12.114], [5.611, 11.035, 12.551], [5.534, 6.691, 6.799], [4.764, 10.563, 5.328], [12.206, 8.539, 10.741], [3.057, 8.37, 4.334], [13.854, 6.912, 6.207], [11.471, 13.957, 13.875], [3.219, 1.4, 3.391]], "Te": [[13.985, 6.515, 1.977], [13.466, 1.768, 6.788], [11.058, 13.273, 2.016], [2.135, 8.831, 0.261], [11.174, 6.594, 13.507], [1.206, 12.14, 5.218], [4.777, 13.03, 8.907], [12.691, 2.939, 0.073], [9.953, 2.853, 8.543], [9.399, 3.065, 12.517], [0.396, 5.551, 12.433], [5.237, 4.738, 4.551], [9.411, 2.16, 2.193], [5.792, 2.044, 2.298], [7.645, 8.903, 12.812], [6.776, 1.158, 6.316], [8.944, 11.87, 4.599], [12.404, 9.446, 8.028], [9.322, 6.774, 6.65], [11.365, 6.059, 9.563], [1.439, 0.382, 9.359], [12.31, 9.566, 4.429], [8.074, 10.102, 8.123], [6.207, 1.693, 10.854], [14.401, 14.387, 1.746], [13.649, 11.798, 10.957], [3.631, 6.925, 11.47], [12.673, 10.293, 0.295], [6.237, 9.392, 2.101], [0.186, 2.891, 3.305], [2.129, 2.18, 12.73], [10.632, 13.424, 7.806], [3.665, 4.877, 0.84], [2.769, 12.41, 12.665], [9.911, 12.0, 12.521], [2.426, 3.795, 6.589], [7.782, 5.561, 0.981], [12.311, 1.056, 10.879], [7.291, 5.548, 10.637]]}}, "run_times": ["melt and quench on a learned NEP in LAMMPS, and an anneal on PET-MAD-S 1.6, 6 runs (100 atoms): 724 to 1,185 s each on 4 vCPUs (AMD EPYC, Intel Xeon).", "r²SCAN+rVV10 relaxation in VASP, 6 runs (100 atoms): 464 to 1,116 s each on 16 vCPUs (AMD EPYC, Intel Xeon).", "r²SCAN response to a field in VASP, with no result, 3 runs: 58 to 125 s each on 16 vCPUs (AMD EPYC, Intel Xeon).", "r²SCAN+rVV10 elastic constants in VASP, 6 runs (100 atoms): 882 to 1,860 s each on 16 vCPUs (AMD EPYC, Intel Xeon).", "HSE06 levels in VASP, 4 runs (100 atoms): 194 to 274 s each on 16 vCPUs (AMD EPYC, Intel Xeon).", "r²SCAN optical spectrum in VASP, 4 runs (100 atoms): 411 to 608 s each on 16 vCPUs (AMD EPYC, Intel Xeon).", "r²SCAN response to a field in VASP (100 atoms): 3,448 s on 16 vCPUs (AMD EPYC).", "r²SCAN+rVV10 force constants in VASP (100 atoms): 1,229 s on 16 vCPUs (AMD EPYC)."]}